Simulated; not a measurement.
{"title": "H* + H* → H₂(g), at two bonded surface atoms (Ga–H and Sb–H) on GaSb(110)", "sort": "recombinative desorption", "process": "epitaxy on GaSb from the vapour, or its doping, pretreatment or contamination", "equation": "H* + H* → H₂(g)", "surface": "GaSb(110): unreconstructed, and the face of cleavage rather than the usual one of growth. It is clean but for the reacting site. The site is two bonded surface atoms (Ga and Sb), which each bear H. In the equation, * marks a group on the surface.", "series": [{"series": "recombinative desorption, as the crystal changes (reaction: H* + H* → H₂(g); face: (110); cover of the other sites: none; site: two bonded surface atoms)", "what_changes": "the crystal", "here": "GaSb, at two bonded surface atoms (Ga–H and Sb–H)"}, {"series": "recombinative desorption, as the reaction changes (crystal: GaSb; face: (110); cover of the other sites: none; site: two bonded surface atoms)", "what_changes": "the reaction", "here": "H* + H* → H₂(g), at two bonded surface atoms (Ga–H and Sb–H)"}, {"series": "recombinative desorption, as the site changes (reaction: H* + H* → H₂(g); crystal: GaSb; face: (110); cover of the other sites: none)", "what_changes": "the site", "here": "at two bonded surface atoms (Ga–H and Sb–H)"}], "method": {"slab": "The slab has 5 atomic layers, and was built at the bulk's r²SCAN+rVV10 lattice constants. Its lowest layer is held, as is the underside's ending of H. The top's reconstruction and cover were chosen, and weren't tested against others. For this record DFT relaxed all but the 24 held atoms of the slab's 74 (Ga₃₀Sb₃₀H₁₄), in a periodic cell of 12.95 by 12.21 Å at 90° (1.58 nm²) that is 25 Å high.", "dft": "Plane-wave PAW DFT in our DFT code, with a cutoff of 510 eV (around which the plane waves fade out), a 2×2 mesh of k-points shifted from Γ by 0.5 and 0.5 of a step, Gaussian smearing of 0.02 eV and a dipole correction. Each gas is one molecule in a box, at the same cutoff. Structures were converged on r²SCAN+rVV10's own forces, to 0.03 eV/Å unless a doubt says otherwise, by our optimiser, in which a learned potential only chooses the next point. Each energy is then a single point with a search for lower electronic states, magnetic ones included. The values in HSE06-D3(BJ), rev-vdW-DF2, RPBE and ωB97M-V are such single points on r²SCAN+rVV10's structures, and not those methods' own minima or saddles. RPBE has no dispersion term, so can put a state that dispersion binds, as it does a large adsorbed molecule, far too high.", "search": "Paths were searched with the potential PET-MAD (PET-MAD-S 1.6, learned from r²SCAN without spin), with D3(BJ) added. From 1 choice of reacting atoms it relaxed 95 poses with the bonds half made, tried to climb from 1 of them to saddles, and drove the bonds from 10 other starts, and found 11 paths, repeats included. One of the lowest paths was then tried in DFT. Each saddle has a negative curvature in DFT, and was followed down on both sides. A lower path, or another reaction altogether, may exist.", "zero_point_terms": "They are harmonic, from the vibrations of 8 atoms at and around the reacting bonds, with all the others held. Each is for r²SCAN+rVV10's own states, and needn't suit a method whose value is between others.", "warnings": "The optimiser's points go through the program's interface for dynamics, which can warn of a trajectory's energy whenever the search jumps to an unrelated structure. A real change of electronic state at a given structure shows against its single point, and is then listed as a doubt."}, "known_errors": ["This sort of step missed our check against measurements. Against 6 measured barriers to the desorption of H₂ from Si, Ge and diamond, and of HCl and HBr from Ge, with zero-point terms added and the lowest of our mechanisms for each, r²SCAN+rVV10 was off by 0.33 eV on average (15% of their mean size), and too high in 4. On the same structures the error was 0.34 eV (15%) in HSE06-D3(BJ), 0.43 eV (19%) in rev-vdW-DF2, 0.49 eV (21%) in RPBE. Of 8 differences over 0.3 eV between those cases, r²SCAN+rVV10 had the right sign in 8, and was off by 0.63 eV (39%) on average. Most of the references rest on desorption peaks with an assumed prefactor, and are uncertain by about 15%. The largest misses, on diamond, are each for one mechanism. ", "In 94 random steps of this kind, a second search with two to four times the tries found a path more than 0.1 eV lower, or one with no barrier, in 6, where barriers averaged 1.0 eV. Six slower ones hadn't ended, and neither search can find a mechanism that wasn't among its routes.", "On our structures, mostly of non-metals, VASP's single points repeated 133 of r²SCAN+rVV10's barriers to 0.008 eV on average (1% of their mean size), and 159 reaction energies to 0.012 eV (1%). A finer k-mesh moved such values by under 0.01 eV on average (under 1%), and by 0.17 eV at most.", "Energies are electronic ones, extrapolated to no smearing, with no zero-point, thermal or entropy terms and no spin–orbit coupling. They hold for this slab and coverage, and the slab's size wasn't varied for this case."], "reacting_bonds": {"site_and_mechanism": "the two groups join and leave", "bonds_to_form": ["H73–H74"], "bonds_to_break": ["Ga8–H73", "Sb4–H74"]}, "outcome": "One saddle was found on the path.", "values": [{"quantity": "barrier", "definition": "The energy of the saddle less that of the surface before the step. The path itself starts 0.37 eV above the latter, and no barrier between those two was calculated.", "eV": {"r²SCAN+rVV10": 1.13, "HSE06-D3(BJ)": 1.22, "rev-vdW-DF2": 1.04, "RPBE": 1.05, "ωB97M-V": 1.41}, "agreement": "The slab's 4 methods with dispersion span 0.37 eV, or 33% of r²SCAN+rVV10's value.", "zero_point_term_to_add_eV": {"r²SCAN+rVV10": -0.06}}, {"quantity": "reverse barrier", "definition": "The energy of the saddle less that of the path's end.", "eV": {"r²SCAN+rVV10": 1.22, "HSE06-D3(BJ)": 1.29, "rev-vdW-DF2": 1.27, "RPBE": 1.31, "ωB97M-V": 1.45}, "agreement": "The slab's 4 methods with dispersion span 0.23 eV, or 19% of r²SCAN+rVV10's value.", "zero_point_term_to_add_eV": {"r²SCAN+rVV10": -0.03}}, {"quantity": "reaction energy", "definition": "The energy of the products apart less that of the surface before the step. It's negative where the step releases energy. The surface after is the lowest of 2 relaxed forms.", "eV": {"r²SCAN+rVV10": -0.02, "HSE06-D3(BJ)": 0.04, "rev-vdW-DF2": -0.18, "RPBE": -0.33, "ωB97M-V": 0.08}, "agreement": "The slab's 4 methods with dispersion disagree on the sign, and span 0.26 eV.", "zero_point_term_to_add_eV": {"r²SCAN+rVV10": -0.09}}, {"quantity": "reaction energy before anything leaves", "definition": "The energy of the path's end less that of the surface before the step.", "eV": {"r²SCAN+rVV10": -0.09, "HSE06-D3(BJ)": -0.07, "rev-vdW-DF2": -0.23, "RPBE": -0.27, "ωB97M-V": -0.03}, "agreement": "The slab's 4 methods with dispersion agree on the sign, and span 0.20 eV. RPBE, without dispersion, has the same sign as r²SCAN+rVV10.", "zero_point_term_to_add_eV": {"r²SCAN+rVV10": -0.03}}, {"quantity": "desorption energy of what leaves", "definition": "The energy of the products apart less that of the path's end. It includes the surface's relaxation afterwards, and no barrier to it was searched for.", "eV": {"r²SCAN+rVV10": 0.07, "HSE06-D3(BJ)": 0.11, "rev-vdW-DF2": 0.05, "RPBE": -0.06, "ωB97M-V": 0.11}, "agreement": "The slab's 4 methods with dispersion agree on the sign, and span 0.06 eV. RPBE, without dispersion, has the opposite sign to r²SCAN+rVV10.", "zero_point_term_to_add_eV": {"r²SCAN+rVV10": -0.06}}], "rate_constants": {"about": "log₁₀ of rates in s⁻¹ over one saddle at one site, by harmonic transition-state theory. Each takes its method's energies, and r²SCAN+rVV10's quantum vibrations of the atoms that the zero-point terms cover, with those under 50 cm⁻¹ raised to that. The spread is that of the methods with dispersion. It isn't the whole error, since tunnelling, other paths, anharmonic motion and the other atoms' entropy are left out. None is given where a barrier is too low for the theory, or from a molecule that the method binds by under 3kT. They haven't been checked against measurements, and aren't rates of growth or etching.", "tables": [{"of": "From the surface before the step over the saddle.", "rates": [{"celsius": 400, "log10_per_second": {"r²SCAN+rVV10": 5.0, "HSE06-D3(BJ)": 4.4, "rev-vdW-DF2": 5.7, "RPBE": 5.6, "ωB97M-V": 2.9}, "spread_in_decades": 2.8}, {"celsius": 550, "log10_per_second": {"r²SCAN+rVV10": 6.5, "HSE06-D3(BJ)": 6.0, "rev-vdW-DF2": 7.0, "RPBE": 7.0, "ωB97M-V": 4.8}, "spread_in_decades": 2.2}, {"celsius": 700, "log10_per_second": {"r²SCAN+rVV10": 7.5, "HSE06-D3(BJ)": 7.1, "rev-vdW-DF2": 8.0, "RPBE": 8.0, "ωB97M-V": 6.1}, "spread_in_decades": 1.9}]}]}, "states": {"about": "All of these are r²SCAN+rVV10's, unless a key names another method. An atom's number is its place in the cell, and a bonded neighbour is any atom within about 1.3 times the sum of the covalent radii, which at a saddle can be a mere contact. Energies count from the surface before the step, with any arriving gas far away. An imaginary wavenumber is from DFT's curvature along a direction that the optimiser's model gave, so its size is a lower limit. Stiff vibrations are the harmonic ones above 1300 cm⁻¹, of the atoms around the reacting bonds alone. A slab's gap and edges are those of the whole thin slab at its k-points, surface states and underside included, so they aren't the material's own. Those points omit Γ, so they can overstate even the slab's gap, and serve only to compare states. Where a molecule has no bound empty level, its LUMO is a state of its box. The dipole is the whole cell's, and is positive where its positive end is on top.", "in_order": [{"state": "the surface before the step", "is": "a minimum", "energy_eV": 0.0, "lengths_Å": {"H73–H74": 4.15, "Ga8–H73": 1.56, "Sb4–H74": 1.71}, "stiff_vibrations_per_cm": [1918, 1929], "bonded_neighbours_Å": {"Sb4": "H74 1.71, Ga7 2.64, Ga16 2.66, Ga8 2.73", "Ga8": "H73 1.56, Sb5 2.64, Sb20 2.65, Sb4 2.73", "H73": "Ga8 1.56", "H74": "Sb4 1.71"}, "bader_charges_e": {"Sb4": 0.02, "Ga8": 0.59, "H73": -0.35, "H74": -0.28}, "gap_eV": {"r²SCAN+rVV10": 1.39, "HSE06-D3(BJ)": 1.74}, "band_edges_from_the_vacuum_eV": {"r²SCAN+rVV10": {"highest_filled": -5.08, "lowest_empty": -3.69}, "HSE06-D3(BJ)": {"highest_filled": -5.22, "lowest_empty": -3.48}}, "dipole_e_Å": 0.02}, {"state": "the path's start", "is": "a minimum", "energy_eV": 0.37, "lengths_Å": {"H73–H74": 2.66, "Ga8–H73": 1.55, "Sb4–H74": 1.78}, "other_bonds_since_the_reactants": "Ga8–H74 formed"}, {"state": "the saddle", "is": "a saddle", "energy_eV": 1.13, "lengths_Å": {"H73–H74": 1.21, "Ga8–H73": 1.66, "Sb4–H74": 2.01}, "angles_deg": {"Ga8–H73–H74": 74, "Sb4–H74–H73": 166}, "imaginary_wavenumber_per_cm": 1068, "stiff_vibrations_per_cm": [1608], "bonded_neighbours_Å": {"Sb4": "H74 2.01, Ga7 2.63, Ga16 2.67, Ga8 3.03", "Ga8": "H73 1.66, H74 1.77, Sb20 2.59, Sb5 2.60, Sb4 3.03", "H73": "Ga8 1.66", "H74": "Ga8 1.77, Sb4 2.01"}, "bader_charges_e": {"Sb4": -0.19, "Ga8": 0.51, "H73": -0.29, "H74": -0.11}, "gap_eV": {"r²SCAN+rVV10": 1.41, "HSE06-D3(BJ)": 1.76}, "dipole_e_Å": 0.03}, {"state": "the path's end", "is": "a minimum", "energy_eV": -0.09, "lengths_Å": {"H73–H74": 0.75, "Ga8–H73": 2.86, "Sb4–H74": 3.76}, "stiff_vibrations_per_cm": [4327], "bonded_neighbours_Å": {"Sb4": "Ga7 2.63, Ga8 2.63, Ga16 2.67", "Ga8": "Sb20 2.61, Sb5 2.63, Sb4 2.63", "H73": "H74 0.75", "H74": "H73 0.75"}, "bader_charges_e": {"Sb4": -0.3, "Ga8": 0.35, "H73": 0.0, "H74": -0.01}, "gap_eV": {"r²SCAN+rVV10": 1.36, "HSE06-D3(BJ)": 1.71}, "dipole_e_Å": 0.06}, {"state": "the surface after the step", "is": "a minimum", "bonded_neighbours_Å": {"Sb4": "Ga7 2.63, Ga8 2.63, Ga16 2.67", "Ga8": "Sb20 2.61, Sb5 2.63, Sb4 2.63"}, "bader_charges_e": {"Sb4": -0.29, "Ga8": 0.33}, "gap_eV": {"r²SCAN+rVV10": 1.35, "HSE06-D3(BJ)": 1.69}, "band_edges_from_the_vacuum_eV": {"r²SCAN+rVV10": {"highest_filled": -5.06, "lowest_empty": -3.72}, "HSE06-D3(BJ)": {"highest_filled": -5.2, "lowest_empty": -3.51}}, "dipole_e_Å": 0.03}, {"state": "the leaving gas", "is": "a molecule of H₂", "lengths_Å": {"H73–H74": 0.74}, "stiff_vibrations_per_cm": [4428], "bonded_neighbours_Å": {"H73": "H74 0.74", "H74": "H73 0.74"}, "bader_charges_e": {"H73": 0.0, "H74": 0.0}, "homo_lumo_gap_eV": {"r²SCAN+rVV10": 10.91, "HSE06-D3(BJ)": 11.48}}]}, "structures": {"about": "Positions in Å of the reacting groups and the atoms that hold them, with the vacuum along +z. The slab is periodic in its plane, so two bonded atoms may be printed a cell apart. The minima and saddles are r²SCAN+rVV10's.", "the path's start": "Sb4 2.07 4.27 16.23; Sb5 6.45 4.28 16.31; Ga7 -0.12 5.55 15.51; Ga8 4.70 6.21 16.03; Ga16 2.11 2.96 13.90; Sb20 4.38 7.58 13.81; H73 4.24 6.98 17.30; H74 3.07 5.50 15.43", "the saddle": "Sb4 2.13 4.25 16.31; Sb5 6.48 4.22 16.32; Ga7 -0.03 5.53 15.56; Ga8 4.60 5.91 15.74; Ga16 2.19 3.05 13.92; Sb20 4.29 7.56 13.77; H73 4.04 6.71 17.09; H74 3.18 5.90 16.79", "the path's end": "Sb4 2.16 4.28 16.29; Sb5 6.48 4.27 16.28; Ga7 0.00 5.57 15.53; Ga8 4.32 5.58 15.54; Ga16 2.16 3.01 13.94; Sb20 4.32 7.56 13.84; H73 4.68 7.48 17.65; H74 4.03 7.15 17.82"}, "run_times": ["relaxations with the learned potential PET-MAD and D3(BJ) (74 atoms): 33 s on 8 vCPUs (AMD EPYC).", "search for the step's paths with the learned potential PET-MAD and D3(BJ) (74 atoms): 477 s on 16 vCPUs (AMD EPYC).", "r²SCAN+rVV10 relaxation in our DFT code, with the learned potential PET-MAD choosing the steps, 3 runs (72 to 74 atoms): 82 to 227 s each on 16 vCPUs (AMD EPYC, Intel Xeon).", "r²SCAN+rVV10 single point in our DFT code, with a search for lower electronic states, 7 runs (72 to 74 atoms): 123 to 307 s each on 16 vCPUs (AMD EPYC, AMD EPYC 9755, Intel Xeon).", "r²SCAN+rVV10 search for saddles and their ends in our DFT code, with the learned potential PET-MAD choosing the steps (74 atoms): 510 s on 16 vCPUs (AMD EPYC).", "r²SCAN+rVV10 relaxation of a molecule in our DFT code, with the learned potential PET-MAD choosing the steps (2 atoms): 73 s on 8 vCPUs (Intel Xeon).", "r²SCAN+rVV10 single point of a molecule in our DFT code, with a search for lower electronic states (2 atoms): 23 s on 8 vCPUs (AMD EPYC 9755).", "rev-vdW-DF2 single point of a molecule in our DFT code, with a search for lower electronic states (2 atoms): 11 s on 8 vCPUs (AMD EPYC).", "RPBE single point of a molecule in our DFT code, with a search for lower electronic states (2 atoms): 6 s on 8 vCPUs (AMD EPYC).", "HSE06-D3(BJ) single point of a molecule in our DFT code, with a search for lower electronic states (2 atoms): 11 s on 8 vCPUs (AMD EPYC).", "ωB97M-V single point of a molecule in our DFT code, with a search for lower electronic states (2 atoms): 44 s on 8 vCPUs (AMD EPYC 9755).", "rev-vdW-DF2 single point in our DFT code, with a search for lower electronic states (74 atoms): 128 s on 16 vCPUs (Intel Xeon).", "RPBE single point in our DFT code, with a search for lower electronic states (74 atoms): 218 s on 16 vCPUs (Intel Xeon).", "HSE06-D3(BJ) single point in our DFT code, with a search for lower electronic states (74 atoms): 23 s on one H100.", "ωB97M-V single point in our DFT code, with a search for lower electronic states (74 atoms): 69 s on one H100.", "rev-vdW-DF2 single points on 3 structures in our DFT code, with a search for lower electronic states (74 atoms): 248 s on 16 vCPUs (AMD EPYC).", "RPBE single points on 3 structures in our DFT code, with a search for lower electronic states (74 atoms): 225 s on 16 vCPUs (AMD EPYC).", "HSE06-D3(BJ) single points on 3 structures in our DFT code, with a search for lower electronic states (74 atoms): 67 s on one H100.", "ωB97M-V single points on 3 structures in our DFT code, with a search for lower electronic states (74 atoms): 248 s on one H100.", "r²SCAN+rVV10 force constants by finite differences in our DFT code, 4 runs (72 to 74 atoms): 1,380 to 2,097 s each on 16 vCPUs (Intel Xeon).", "r²SCAN+rVV10 force constants by finite differences in our DFT code (2 atoms): 24 s on 8 vCPUs (AMD EPYC)."]}